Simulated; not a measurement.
{"formula": "(H3O)2MgZr2(SO4)6·2H2O", "space_group": "P1", "property": "band gap", "method": {"name": "HSE06, without phonons or spin–orbit coupling, but for the values that name the coupling", "program": "dft", "known_error": "In our tests on crystals other than halides to which it gave 4 to 6 eV, HSE06 missed 14 measured band gaps by 0.4 eV on average, nearly always too narrow, and 28 edges of absorption by as much, either way."}, "notes": ["HSE06's band edges were sought on its k-mesh, at points where the ground state's bands lie at or near their edges, and where its own levels pointed to a narrower gap. So a place that symmetry doesn't fix is usually taken from those bands, and is only rough.", "Coordinates of k are in the reciprocal axes of the conventional cell."], "caution": "The crystal's structure or ground state is in some doubt; see the notes after the results.", "structure": {"cell": {"a": 5.054, "b": 8.298, "c": 12.719, "alpha": 92.51, "beta": 91.53, "gamma": 95.56}, "sites": [["Mg", "1a", 0.0474, -0.0027, 0.0048], ["Zr", "1a", 0.1385, 0.4199, 0.9739], ["Zr", "1a", 0.6826, 0.1692, 0.6234], ["H", "1a", 0.033, 0.6349, 0.6283], ["H", "1a", 0.1089, 0.0767, 0.3485], ["H", "1a", 0.1308, 0.9337, 0.2545], ["H", "1a", 0.2632, 0.9079, 0.3727], ["H", "1a", 0.2867, 0.7082, 0.6849], ["H", "1a", 0.5182, 0.5108, 0.3904], ["H", "1a", 0.5516, 0.5944, 0.2773], ["H", "1a", 0.643, 0.4146, 0.2875], ["H", "1a", 0.5717, 0.8357, 0.9765], ["H", "1a", 0.716, 0.8261, 0.8719], ["S", "1a", 0.1869, 0.329, 0.4779], ["S", "1a", 0.2019, 0.0773, 0.8042], ["S", "1a", 0.1843, 0.6906, 0.1197], ["S", "1a", 0.5915, 0.216, 0.1075], ["S", "1a", 0.6512, 0.8656, 0.5147], ["S", "1a", 0.6362, 0.5135, 0.7993], ["O", "1a", 0.0263, 0.8309, 0.1196], ["O", "1a", 0.0071, 0.534, 0.1195], ["O", "1a", 0.1306, 0.1836, 0.8984], ["O", "1a", 0.1267, 0.2544, 0.373], ["O", "1a", 0.1125, 0.9552, 0.3296], ["O", "1a", 0.1807, 0.9169, 0.8455], ["O", "1a", 0.1601, 0.6135, 0.6827], ["O", "1a", 0.324, 0.4901, 0.4737], ["O", "1a", 0.3791, 0.7089, 0.2051], ["O", "1a", 0.4209, 0.0674, 0.0755], ["O", "1a", 0.3093, 0.6716, 0.013], ["O", "1a", 0.3612, 0.222, 0.5375], ["O", "1a", 0.4699, 0.1325, 0.7722], ["O", "1a", 0.4682, 0.3571, 0.0632], ["O", "1a", 0.4638, 0.8291, 0.4257], ["O", "1a", 0.6384, 0.5223, 0.3251], ["O", "1a", 0.3786, 0.4589, 0.8475], ["O", "1a", 0.6289, 0.2377, 0.2201], ["O", "1a", 0.5093, 0.9219, 0.6127], ["O", "1a", 0.6572, 0.6813, 0.7774], ["O", "1a", 0.716, 0.8898, 0.9388], ["O", "1a", 0.6794, 0.407, 0.7085], ["O", "1a", 0.8587, 0.2115, 0.0557], ["O", "1a", 0.8192, 0.0263, 0.4989], ["O", "1a", 0.8112, 0.7367, 0.533], ["O", "1a", 0.8375, 0.4831, 0.8859], ["O", "1a", 0.9434, 0.3339, 0.5409], ["O", "1a", 1.0085, 0.099, 0.7187]], "relaxed_in": "r²SCAN+rVV10", "starting_structure": "a calculated one from the Alexandria database"}, "values": {"band_gap_eV": 4.27, "gap_type": "direct", "valence_top_at": "near k = (0.14, 0, 0.17)", "conduction_bottom_at": "near k = (0.14, 0, 0.17)", "least_direct_gap_eV": 4.27, "band_gap_with_spin_orbit_eV": 4.25}, "ground_state": {"method": "r²SCAN+rVV10", "program": "dft", "energy_above_hull_meV_per_atom": 54, "band_gap_eV": 2.98, "magnetic_order": "none"}, "notes_on_the_results": {"notes": ["The valence bands are as high at the zone-boundary point k = (0, 0.5, 0), to within 0.01 eV.", "The gap with spin–orbit coupling is HSE06's, less the 0.02 eV that the coupling takes from the gap in r²SCAN on this structure.", "The remaining notes are on the crystal's structure and ground state.", "The crystal's relaxation moved far from the starting structure.", "Another structure of this formula, one from the Materials Project in space group P1 too but with its atoms arranged differently, lies 18 meV per atom below the crystal."]}, "run_times": {"this_property": ["HSE06 single point with band energies (47 atoms, 24 k-points, bands at 6 k-points): 84 s on 32 vCPUs (Intel Xeon).", "r²SCAN single point, 2 runs (47 atoms): 15 s (24 k-points) and 32 s (96 k-points) on 16 vCPUs.", "r²SCAN single point with band energies, 2 runs (47 atoms, 24 k-points): 34 s (bands at 23 k-points) and 75 s (bands at 77 k-points) on 16 vCPUs (Intel Xeon).", "r²SCAN+SOC single point with band energies (47 atoms, 24 k-points, with a search for the band edges over many further k-points): 3.4 min on 16 vCPUs (Intel Xeon).", "Together these used 2.4 vCPU-hours.", "Of these, the runs added for a study of the band edges with spin–orbit coupling (methods run: r²SCAN, r²SCAN+SOC) used 97 vCPU-minutes.", "A calculation may also rest on runs that weren't added for it."]}}